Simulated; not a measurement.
{"what": "The passage of one Ca atom through graphene with a trivacancy.", "series": ["Metals through graphene with a trivacancy (the metal changes)", "Ca through openings in graphene (the opening changes)"], "method": "Plane-wave PAW DFT in our DFT code, with a smooth cutoff about 390 eV, Gaussian smearing of 0.05 eV, a dipole correction and a search for lower electronic states at each minimum and top. Structures, and every value that names no other method, are from r²SCAN+rVV10 on a shifted 2×2 k-mesh, at its own lattice constant. The values of HSE06+rVV10, rev-vdW-DF2, RPBE are single points at those structures, and not their own minima or saddles. HSE06's rVV10 has our DFT code's own fitted damping. RPBE has no dispersion. Each value under energies includes the change that r²SCAN+rVV10 gave on a shifted 4×4 k-mesh. The periodic cell is neutral, with one guest, and the sheet free-standing, with no substrate, metal film or field. Energies are static, with no zero-point or thermal terms, and with collinear spin and no spin–orbit coupling.", "search": "The learned potential PET-MAD-S 1.6 proposed the structures: it dropped the atom on up to ten spots of each face (or of one, where they're alike) and put it at 16 random places in the sheet, all within 2.9 Å of the defect's middle, and relaxed 3 ways through, of which 1 had its minima relaxed in DFT. The minima and tops given here were then relaxed in r²SCAN+rVV10, with every atom free and the cell fixed, the tops by a climbing elastic band. The atom was also dropped into the widest channel in r²SCAN+rVV10 itself. The path is the lowest over all those hops, which may be joined through copies by symmetry. Hops that looked far lower than the highest weren't climbed. No path was tried on which the atom stays behind in place of one of the sheet's, so a lower route may exist.", "lab_check": "The barriers are unchecked, as we found no measured one for a metal's passage through a known opening. Against related measurements, mostly on supported sheets or bulk crystals, r²SCAN+rVV10 missed two of our marks. Taking a top under the free atom's energy plus 0.3 eV as passable, it gave 4 of 5 reported outcomes (3 of them inferred with DFT's help), but not the only one that was blocked, Au at bilayer silica. For K on graphene it gave a binding 46% (0.46 eV) stronger, and a height just over 7% lower, than those on graphite, against marks of 25% and 7%. It met our marks on 6 bond lengths in graphene's holes (1.2% off on average; 4 are EXAFS fits of N-doped carbon powders) and on adatoms' sites and magnetism (5 of 6 right, but not Co's site).", "known_errors": "The search can miss a lower path or minimum. A second one, with other random starts and twice the effort, moved 5 of 58 random cases' barriers by over 0.1 eV: one down by 0.4 eV (53%), and four up by 8 to 14%. Another learned potential led DFT to a barrier over 0.1 eV lower in 2 of 27 (by 4 to 5%), and to such a deeper minimum in 1 of 28 (by 7% of its binding). Cells about twice as large moved 10 barriers by 0.05 eV on average (1.5% of their mean, but 45% of the smallest), and their binding energies by up to 7%, though the cases that depend most on the k-mesh weren't among them. In 4 cases VASP, on the same structures, differed by up to 0.02 eV in the barrier (at most 8%) and up to 0.13 eV in the binding energy (29% of that one).", "definitions": "A minimum counts if the guest has pulled none of the sheet's atoms from its place and lies within 3.7 Å of the defect's axis, or else only where no other was found. A landing is the lowest such one that an atom dropped from that side relaxed into, which can lie within the sheet, or at which the proposed paths stopped at over 0.5 Å from the middle on that side, if the way from there has the same top. A barrier is the path's top over that landing, so it leaves out the energy to get away again afterwards. The binding energy is the free atom's and the empty sheet's, less that of the deepest minimum that counts, which needn't lie on the path. A height is over the sheet's middle plane, as that lies about the atom. The solid metal is fcc Ca.", "empty_sheet": {"cell": "C69", "unstrained_lattice_constant_A": 2.455, "faces_are_alike": true, "widest_straight_channel_radius_to_the_nuclei_A": 1.91, "buckling_A": 0.0, "cell_moment_muB": {"r²SCAN+rVV10": 1.0, "HSE06+rVV10": 1.0, "rev-vdW-DF2": 1.0, "RPBE": 1.0}, "about_the_moments": "On the finer k-mesh r²SCAN+rVV10 gives the cell 0.5 μB, so these moments, and the splitting of any levels, come partly from the coarser one.", "work_function_of_the_upper_face_eV": 4.8, "about": "This is the lowest form that was found from starts near the plain cut. One whose atoms have hopped to other sites could be lower.", "largest_move_as_the_opening_relaxed_A": 0.47}, "free_atom_moment_muB": {"r²SCAN+rVV10": 0.0, "HSE06+rVV10": 0.0, "rev-vdW-DF2": 0.0, "RPBE": 0.0}, "outcome": "In r²SCAN+rVV10 the opening holds the atom 3.6 eV more tightly than the perfect sheet does, so getting away costs more than passing.", "energies": {"barrier_from_above_eV": {"r²SCAN+rVV10": 1.86, "HSE06+rVV10": 2.04, "rev-vdW-DF2": 2.06, "RPBE": 2.28}, "binding_energy_eV": {"r²SCAN+rVV10": 4.79, "HSE06+rVV10": 4.62, "rev-vdW-DF2": 4.43, "RPBE": 3.79}, "top_over_the_free_atom_eV": {"r²SCAN+rVV10": -2.93, "HSE06+rVV10": -2.57, "rev-vdW-DF2": -2.37, "RPBE": -1.5}, "deepest_minimum_over_the_solid_metal_eV": {"r²SCAN+rVV10": -2.55}, "top_over_the_solid_metal_eV": {"r²SCAN+rVV10": -0.69}, "deepest_minimum_over_an_adatom_on_the_perfect_sheet_eV": {"r²SCAN+rVV10": -3.6, "HSE06+rVV10": -3.72, "rev-vdW-DF2": -3.51, "RPBE": -3.43}, "top_over_an_adatom_on_the_perfect_sheet_eV": {"r²SCAN+rVV10": -1.73, "HSE06+rVV10": -1.67, "rev-vdW-DF2": -1.45, "RPBE": -1.15}}, "agreement": {"barrier_from_above": "The 4 functionals span 0.42 eV (23% of r²SCAN+rVV10's value), and agree on the sign.", "binding_energy": "The 4 functionals span 1.00 eV (21% of r²SCAN+rVV10's value), and agree on the sign.", "top_over_the_free_atom": "The 4 functionals span 1.43 eV (49% of r²SCAN+rVV10's value), and agree on the sign."}, "rates": {"about": "log₁₀ of the passages a second of an atom at the upper landing, by Arrhenius's law with an assumed, and not calculated, attempt frequency of 10¹³ per second. It leaves out getting away on the far side, and the atom's leaving by easier ways.", "at_100_C": {"r²SCAN+rVV10": -12.1, "HSE06+rVV10": -14.6, "rev-vdW-DF2": -14.8, "RPBE": -17.8, "spread_in_decades": 5.7}, "at_400_C": {"r²SCAN+rVV10": -0.9, "HSE06+rVV10": -2.3, "rev-vdW-DF2": -2.4, "RPBE": -4.1, "spread_in_decades": 3.1}}, "landing_from_above": {"height_A": 1.51, "nearest_neighbours_A": {"C": [2.27, 2.5, 2.5, 2.58]}, "guest_hirshfeld_moment_muB": 0.0, "guest_bader_charge_e": 1.48, "largest_move_of_a_sheet_atom_A": 0.15, "cell_moment_muB": {"r²SCAN+rVV10": 0.0, "HSE06+rVV10": 0.0, "rev-vdW-DF2": 0.0, "RPBE": 0.0}, "work_function_of_the_upper_face_eV": 3.27}, "top_of_the_path": {"height_A": 0.21, "nearest_neighbours_A": {"C": [2.17, 2.29, 2.29, 2.52, 2.52, 2.52]}, "guest_hirshfeld_moment_muB": 0.0, "guest_bader_charge_e": 1.45, "sheet_bonds_opened": ["C–C from 1.81 to 2.64 Å", "C–C from 1.84 to 2.64 Å"], "largest_move_of_a_sheet_atom_A": 0.97, "cell_moment_muB": {"r²SCAN+rVV10": 0.0, "HSE06+rVV10": 0.0, "rev-vdW-DF2": 0.0, "RPBE": 0.0}, "work_function_of_the_upper_face_eV": 4.49, "energy_of_bending_the_sheet_alone_eV": 2.71}, "path": {"about": "From above to below, in r²SCAN+rVV10, without the finer mesh. Energies count from the landing from above, and the images' include the smearing's entropy.", "steps": [{"minimum_eV": 0.0, "height_A": 1.51, "nearest_neighbours_A": {"C": [2.27, 2.5, 2.5, 2.58]}}, {"hop": "climbed", "top_eV": 1.88, "images_height_A": [1.51, 1.48, 1.18, 0.21, -0.87, -1.32, -1.51], "images_eV": [0.0, 0.22, 1.03, 1.88, 1.03, 0.26, 0.0], "images_cell_moment_muB": [0.0, 0.0, 0.0, 0.0, 0.0, 0.0, 0.0]}, {"minimum_eV": 0.0, "height_A": -1.51, "nearest_neighbours_A": {"C": [2.27, 2.5, 2.5, 2.58]}}], "crosses_this_far_from_the_axis_A": 0.3}, "structures": {"about": "Cartesian positions in Å, from r²SCAN+rVV10, of the guest and of 24 of the sheet's atoms about its way.", "cell": [[14.728, 0.0, 0.0], [-7.364, 12.755, 0.0], [0.0, 0.0, 14.0]], "empty": ["C -1.23 2.19 0.00", "C 0.00 1.60 0.00", "C -1.24 3.63 0.00", "C 2.44 -4.03 0.00", "C 1.39 -1.63 0.00", "C 2.46 -2.60 0.00", "C 2.37 -0.11 0.00", "C 3.69 -0.62 0.00", "C 1.23 2.19 0.00", "C 2.40 1.37 0.00", "C 0.00 4.33 0.00", "C 1.24 3.63 0.00", "C 3.74 -2.02 0.00", "C 3.64 2.16 0.00", "C -3.69 -0.61 0.00", "C -2.44 -4.03 0.00", "C -3.74 -2.02 0.00", "C -2.46 -2.60 0.00", "C -2.38 -0.10 0.00", "C -3.65 2.17 0.00", "C -2.40 1.37 0.00", "C 0.00 -3.87 0.00", "C -1.38 -1.64 0.00", "C 0.00 -2.23 0.00"], "landing_from_above": ["Ca 0.00 -0.27 1.53", "C -1.20 2.21 0.02", "C 0.00 1.52 0.12", "C -1.23 3.64 -0.04", "C 2.45 -4.04 -0.02", "C 1.38 -1.69 0.00", "C 2.48 -2.62 0.01", "C 2.39 -0.07 0.02", "C 3.69 -0.61 0.05", "C 1.20 2.21 0.02", "C 2.39 1.41 0.02", "C 0.00 4.35 -0.05", "C 1.23 3.64 -0.04", "C 3.74 -2.01 0.03", "C 3.64 2.18 0.01", "C -3.69 -0.61 0.05", "C -2.45 -4.04 -0.02", "C -3.74 -2.01 0.03", "C -2.48 -2.62 0.01", "C -2.39 -0.07 0.02", "C -3.64 2.18 0.01", "C -2.39 1.41 0.02", "C 0.00 -3.90 -0.05", "C -1.38 -1.69 0.00", "C 0.00 -2.31 -0.07"], "top_of_the_path": ["Ca 0.00 -0.31 0.34", "C -1.21 2.34 0.57", "C 0.00 1.77 0.96", "C -1.23 3.72 0.25", "C 2.46 -4.14 -0.27", "C 1.26 -2.07 -0.40", "C 2.46 -2.72 -0.27", "C 2.48 0.15 0.34", "C 3.66 -0.56 0.11", "C 1.21 2.34 0.57", "C 2.45 1.55 0.40", "C 0.00 4.43 0.18", "C 1.23 3.73 0.26", "C 3.68 -1.98 -0.09", "C 3.67 2.27 0.21", "C -3.66 -0.56 0.12", "C -2.46 -4.14 -0.26", "C -3.68 -1.98 -0.09", "C -2.46 -2.71 -0.26", "C -2.48 0.15 0.35", "C -3.67 2.27 0.21", "C -2.45 1.55 0.41", "C 0.00 -4.15 -0.35", "C -1.26 -2.07 -0.40", "C 0.00 -2.72 -0.41"]}, "run_times": ["relaxation with r²SCAN+rVV10 in our DFT code (2 atoms): 4 s on 8 vCPUs (AMD EPYC).", "starting structures, relaxed by the learned potential PET-MAD-S 1.6 (69 atoms): 50 s on 4 vCPUs (AMD EPYC).", "r²SCAN+rVV10 relaxations in our DFT code, with searches for lower electronic states, 21 runs (69 to 70 atoms): 84 to 390 s each on 16 vCPUs (AMD EPYC, Intel Xeon).", "a search for resting places and paths, by the learned potential PET-MAD-S 1.6 (70 atoms): 322 s on 8 vCPUs (Intel Xeon).", "r²SCAN+rVV10 climbing elastic band in our DFT code, with a search for lower electronic states at its top, 2 runs (70 atoms): 794 to 1,256 s each on 16 vCPUs (AMD EPYC, Intel Xeon).", "single points in our DFT code, with searches for lower electronic states, by r²SCAN+rVV10, rev-vdW-DF2, RPBE, 4 runs (1 to 70 atoms): 96 to 1,775 s each on 16 vCPUs (AMD EPYC, Intel Xeon).", "HSE06+rVV10 single point in our DFT code, started from r²SCAN+rVV10's, with searches for lower electronic states, 2 runs (70 atoms): 23 to 41 s each on one H100.", "single points in our DFT code, with searches for lower electronic states, by r²SCAN+rVV10 (69 atoms): 1,032 s on 16 vCPUs (Intel Xeon).", "HSE06+rVV10 single point in our DFT code, started from r²SCAN+rVV10's, with searches for lower electronic states, 2 runs (1 to 69 atoms): 13 to 24 s each on one H200.", "r²SCAN+rVV10 relaxation of the solid metal in our DFT code (1 atoms): 36 s on 8 vCPUs (AMD EPYC)."]}